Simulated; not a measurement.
{"series": "The ions of MMe3(vinyl), in the gas", "what_changes": "the central atom, M", "about": "These values are gathered from the members' own records, and the series may have further members that aren't given here. A pair of members is compared in the methods that have both. The methods disagree on it if two put it in opposite orders, each by more than any stated margin, and it's otherwise too close to tell if one is within that margin. Signs are counted likewise. A percentage is null where the mean size is within the margin. Agreement between methods doesn't show that they're right.", "quantities": [{"quantity": "the vertical ionisation energy, in eV", "methods_and_checks": ["Single points in PySCF, in a triple-zeta basis with diffuse functions (quadruple zeta for CCSD(T)), on ωB97X-D3(BJ) structures, with a shared spin–orbit shift and, unless the value is vertical, zero-point energy. A member may never have been made. The check that follows covers only the members that are marked as within it. On 58 measured vertical ionisation energies of main-group molecules (all closed-shell, and mostly halides, hydrides and organics), ωB97M-V is off by a mean of 0.14 eV (1.3%), which passes the limit of 3% that was set beforehand, as do its trends."], "members": [{"member": "SiMe3(vinyl)", "ωB97M-V": 9.71, "PBE0-D3(BJ)": 9.43, "r²SCAN-D4": 9.26, "B2GP-PLYP-D3(BJ)": 9.78, "CCSD(T)": 9.94}, {"member": "GeMe3(vinyl)", "ωB97M-V": 9.58, "PBE0-D3(BJ)": 9.27, "r²SCAN-D4": 9.09, "B2GP-PLYP-D3(BJ)": 9.63, "CCSD(T)": 9.76}, {"member": "SnMe3(vinyl)", "ωB97M-V": 9.44, "PBE0-D3(BJ)": 9.05, "r²SCAN-D4": 8.85, "B2GP-PLYP-D3(BJ)": 9.47, "CCSD(T)": 9.52}], "agreement": {"margin": 0.05, "all methods": {"on_each_member's_sign": {"agree": 3, "disagree": 0}, "on_each_pair's_order": {"agree": 3, "disagree": 0}}, "PBE0-D3(BJ) against ωB97M-V": {"on_each_member's_sign": {"agree": 3, "disagree": 0}, "on_each_pair's_order": {"agree": 3, "disagree": 0}, "mean_difference": -0.327, "mean_absolute_difference_as_percent_of_the_mean_size": 3.4, "mean_absolute_difference_in_changes_between_members_as_percent_of_their_mean_size": 40.7}, "r²SCAN-D4 against ωB97M-V": {"on_each_member's_sign": {"agree": 3, "disagree": 0}, "on_each_pair's_order": {"agree": 3, "disagree": 0}, "mean_difference": -0.51, "mean_absolute_difference_as_percent_of_the_mean_size": 5.3, "mean_absolute_difference_in_changes_between_members_as_percent_of_their_mean_size": 51.9}, "B2GP-PLYP-D3(BJ) against ωB97M-V": {"on_each_member's_sign": {"agree": 3, "disagree": 0}, "on_each_pair's_order": {"agree": 3, "disagree": 0}, "mean_difference": 0.05, "mean_absolute_difference_as_percent_of_the_mean_size": 0.5, "mean_absolute_difference_in_changes_between_members_as_percent_of_their_mean_size": 14.8}, "CCSD(T) against ωB97M-V": {"on_each_member's_sign": {"agree": 3, "disagree": 0}, "on_each_pair's_order": {"agree": 3, "disagree": 0}, "mean_difference": 0.163, "mean_absolute_difference_as_percent_of_the_mean_size": 1.7, "mean_absolute_difference_in_changes_between_members_as_percent_of_their_mean_size": 55.6}}}, {"quantity": "the adiabatic ionisation energy, in eV", "methods_and_checks": ["Single points in PySCF, in a triple-zeta basis with diffuse functions (quadruple zeta for CCSD(T)), on ωB97X-D3(BJ) structures, with a shared spin–orbit shift and, unless the value is vertical, zero-point energy. A member may never have been made. Each ion has the lowest form that any start reached. Other isomers weren't searched for, and may lie lower. The check that follows covers only the members that are marked as within it. On 34 measured adiabatic ionisation energies of main-group molecules (mostly small hydrides, halides and alkyls, and none of Ga, In, Sn or Zn), ωB97M-V is off by a mean of 0.16 eV (1.6%), which passes the limit of 3% that was set beforehand, as do its trends."], "members": [{"member": "SiMe3(vinyl)", "ωB97M-V": 9.09, "PBE0-D3(BJ)": 8.9, "r²SCAN-D4": 8.77, "B2GP-PLYP-D3(BJ)": 9.15, "CCSD(T)": 9.31}, {"member": "GeMe3(vinyl)", "ωB97M-V": 8.93, "PBE0-D3(BJ)": 8.76, "r²SCAN-D4": 8.64, "B2GP-PLYP-D3(BJ)": 8.98, "CCSD(T)": 9.12}, {"member": "SnMe3(vinyl)", "ωB97M-V": 8.57, "PBE0-D3(BJ)": 8.41, "r²SCAN-D4": 8.29, "B2GP-PLYP-D3(BJ)": 8.49, "CCSD(T)": 8.65}], "agreement": {"margin": 0.05, "all methods": {"on_each_member's_sign": {"agree": 3, "disagree": 0}, "on_each_pair's_order": {"agree": 3, "disagree": 0}}, "PBE0-D3(BJ) against ωB97M-V": {"on_each_member's_sign": {"agree": 3, "disagree": 0}, "on_each_pair's_order": {"agree": 3, "disagree": 0}, "mean_difference": -0.173, "mean_absolute_difference_as_percent_of_the_mean_size": 2.0, "mean_absolute_difference_in_changes_between_members_as_percent_of_their_mean_size": 5.8}, "r²SCAN-D4 against ωB97M-V": {"on_each_member's_sign": {"agree": 3, "disagree": 0}, "on_each_pair's_order": {"agree": 3, "disagree": 0}, "mean_difference": -0.297, "mean_absolute_difference_as_percent_of_the_mean_size": 3.3, "mean_absolute_difference_in_changes_between_members_as_percent_of_their_mean_size": 7.7}, "B2GP-PLYP-D3(BJ) against ωB97M-V": {"on_each_member's_sign": {"agree": 3, "disagree": 0}, "on_each_pair's_order": {"agree": 3, "disagree": 0}, "mean_difference": 0.01, "mean_absolute_difference_as_percent_of_the_mean_size": 0.7, "mean_absolute_difference_in_changes_between_members_as_percent_of_their_mean_size": 26.9}, "CCSD(T) against ωB97M-V": {"on_each_member's_sign": {"agree": 3, "disagree": 0}, "on_each_pair's_order": {"agree": 3, "disagree": 0}, "mean_difference": 0.163, "mean_absolute_difference_as_percent_of_the_mean_size": 1.8, "mean_absolute_difference_in_changes_between_members_as_percent_of_their_mean_size": 26.9}}}, {"quantity": "the peak of the total cross section for ionisation by electrons, in Å²", "methods_and_checks": ["The binary-encounter-Bethe (BEB) model, on PySCF's Hartree–Fock orbitals with its threshold moved to DFT's ionisation energy, or on G₀W₀'s levels from ωB97X-D3(BJ). Both have core potentials beyond Ne. On 13 measured peak cross sections of main-group molecules (etchants, CO2 and halides of Si, Ga, Ge and Sn), BEB on Hartree–Fock's levels is off by a mean of 1.54 Å² (20.6%), and it misses the limits that were set beforehand (20% in values, 50% in their differences, and 85% of those with the right sign). On those 13, BEB on G₀W₀'s levels is off by 22.7%, and misses the limits too. On 7 more (alcohols, oxides of nitrogen and C2H2), which are too few to judge, the two are off by 12.5% and 20.6%, or 16.1% and 19.5% with a rough value for SiMe4."], "members": [{"member": "SiMe3(vinyl)", "BEB on Hartree–Fock's levels": 16.7, "BEB on G₀W₀'s levels": 18.5}, {"member": "GeMe3(vinyl)", "BEB on Hartree–Fock's levels": 17.0, "BEB on G₀W₀'s levels": 18.8}, {"member": "SnMe3(vinyl)", "BEB on Hartree–Fock's levels": 17.7, "BEB on G₀W₀'s levels": 19.5}], "agreement": {"BEB on G₀W₀'s levels against BEB on Hartree–Fock's levels": {"on_each_member's_sign": {"agree": 3, "disagree": 0}, "on_each_pair's_order": {"agree": 3, "disagree": 0}, "mean_difference": 1.8, "mean_absolute_difference_as_percent_of_the_mean_size": 10.5, "mean_absolute_difference_in_changes_between_members_as_percent_of_their_mean_size": 0.0}}}, {"quantity": "the mean static electronic polarisability, in Å³", "methods_and_checks": ["ωB97M-V without its VV10 term, in PySCF, with all electrons in x2c-TZVPPall and diffuse functions. The polarisability is the electronic part alone, from the dipole in small static fields. The check that follows covers only the members that are marked as within it. On 16 measured polarisabilities (of hydrides, halides, three metallocenes and OsO4), ωB97M-V is off by a mean of 0.31 Å³ (3.6%), which passes the limit of 6% that was set beforehand, as do its trends."], "members": [{"member": "SiMe3(vinyl)", "ωB97M-V": 13.4}, {"member": "GeMe3(vinyl)", "ωB97M-V": 14.1}, {"member": "SnMe3(vinyl)", "ωB97M-V": 15.5}]}]}